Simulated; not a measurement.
{"film": "amorphous InGaZnO₄", "defect": "one added H", "series": "Added H atoms in amorphous InGaZnO₄, from site to site", "method": "Plane-wave PAW DFT in our DFT code, at the one k-point (¼, ¼, ¼) and at the film's own fixed lattice. r²SCAN found the structures, with the middle of a smooth cutoff at 330 eV in the searches and then at 540 eV. HSE06, DD-PBE0 and HISS are single points at those structures, at 510 eV. DD-PBE0 has 1/ε∞ = 0.276 of exact exchange, by the film's calculated ε∞, and HISS is a double range-separated hybrid. An even number of electrons was relaxed without spin, and then tested for a lower magnetic state in r²SCAN, but in the hybrids only at saddles with a narrow gap. \"HSE06, relaxed\" is no single point, but has each structure converged again in HSE06. At each charge DFT relaxed starting structures about the site, and for a full shell that stayed there a learned potential proposed more. The lowest form at the site was taken, which needn't be the lowest in the cell. Where hops were searched, it then settled, step by step, into any lower minimum that it reaches with its electrons kept, either over less than 0.2 eV or, if that minimum is no hop away, by a way no higher than its lowest hop. Values are for the settled form unless they say otherwise. H was searched throughout one sphere, of radius 3.5 Å about an O, so its forms lie at different places. At +1 it's a hydroxyl. At −1 it was searched as H⁻ on metal, and separately as a hydroxyl beside two electrons that metals trap within 4.2 Å of the H, and a level takes the lower of those in each method unless it says otherwise. That second search mostly began by drawing two metals together as the O between them made way. It had no learned potential, hops or settling, so how fast its form arises is unknown, and charge 0 wasn't started from it. A hop moves an O or H by over 1.5 Å to another site, or changes what an H is bonded to. It keeps any trapped electrons at every minimum and saddle on its way, and in r²SCAN has a barrier back of at least 0.15 eV. Its barrier is r²SCAN's highest saddle over the start, with no zero-point energy or correction for images. Where it has several, those within 0.1 eV of that one were tested too, and some lower ones, as where its prefactor is large. Its rate adds the waiting time over any of them that lengthens the wait by a quarter or more in some method. An untested one may still be the slowest. A rate is along that one way, and counts no time in any minimum but the start. A hop's end may fall further. A single hop may be undone, so these aren't the activation energies of diffusion. Climbing-image nudged elastic bands (NEBs) ran towards the likeliest neighbouring minima. A saddle was sought at each hump, and any that converged was relaxed down both sides, until saddles, or NEBs with no hump, joined the two ends, or a few rounds had run. The lowest hops found are given, with each sort of end in turn. Rates are from harmonic transition-state theory with quantum modes and no thermal expansion, times Skodje and Truhlar's tunnelling factor for a parabolic barrier. A prefactor is one saddle's rate divided by exp(−barrier/kT), so it includes the zero-point energy, which the barrier leaves out. Every method's rate has r²SCAN's prefactor, in which any other mode within 15 cm⁻¹ of zero counts as 15. The modes are the whole cell's, at the lower cutoff. Structures and charges are r²SCAN's. In, Ga and Zn count as bonded to O within 2.65, 2.35 and 2.5 Å, and to H within 2.45, 2.2 and 2.25. A bond to O is broken or made if it passes that by 0.15 Å on both sides. Coordinates are in Å from the O, the vacant site, the H or the middle of two H.", "film's_making": "The film is modelled by 8 cubic, periodic and stoichiometric cells of 168 atoms, with no surface and no hydrogen of their own. A learned potential cooled each from a melt, at 10 K/ps from 1,900 to 700 K, at no pressure. r²SCAN relaxed the cells to zero pressure, though a cube keeps a shear stress of about 1 GPa, and aged them: it put a vacancy (neutral, and +2) or a proton at each O, or a hydride beside each metal atom, relaxed, undid that and relaxed again, and kept any form that was over 0.04 eV lower with no O–O or metal–metal bond. A wider search can still find lower ones. A sputtered or ALD film isn't made so, and its structure may differ.", "known_errors": "At 34 sites r²SCAN's search was repeated with twice the effort and another seed. Of their 50 lowest barriers, 37 stayed within 0.05 eV. The rest moved by a median of 24%, and three several-fold, mostly as the defect began in another form. At the full cutoff and with opposite finite differences, 12 hops' r²SCAN prefactors moved by 0.08 of a decade (root mean square; 20%), but the harmonic approximation itself wasn't tested. Converged again in cells eight times as large, in r²SCAN at the lower cutoff, 61 barriers moved by 0.10 eV (root mean square; 12% of their mean), and most where the defect rearranges the film widely. Nine more had saddles whose filled level lay over r²SCAN's conduction edge or within 0.3 eV of it, and at least four of those ionised. Even with their electrons kept at the defect, the nine fell by 25% on average (17% in HSE06 at those structures), and two by over 75%. At the same structures, 31 r²SCAN barriers differed in VASP by 0.05 eV (root mean square; 6%). Against the RPA at the same structures, 36 barriers of defects with H were on average 12% lower in r²SCAN, and 7 to 8% in HSE06 and DD-PBE0, while HISS's scattered by 12%. For 24 of bare vacancies, the root mean square difference was 5% in HSE06 and DD-PBE0, 10% in r²SCAN and 14% in HISS. ", "lab_check": "We found no measurement of single hops in a film, or of H⁻'s, so only H⁺'s long-range diffusion was tested. For H⁺ in crystalline In₂O₃, HSE06's diffusivity at 450 °C was 6 times the measured one, within our bar of 30 times, but its activation energy was 44% (0.21 eV) too high, which misses our bar of 25%. In amorphous InGaZnO₄, HSE06's diffusivity (a geometric mean of eight cells) was off from four measured ones by a factor of 12 (from the logarithms' root mean square), within the bar of 30, being about 12 times too low at 100 °C and 19 times too high at 400. Its activation energy was 54% (0.44 eV) over the slope through those four, which misses the bar of 25%, and the other methods' were 46 to 68% over. The search was widened after the first comparison, in which HSE06 had a factor of 14 and 61%. The four are from one study, by way of a later paper's figure, of films rich in H whose ratio we took to be 1:1:1, and don't lie on one line: deuterium's slope up to 200 °C is 0.89 eV, and H's from 300 °C is 1.29. In crystalline ZnO, where we set no bar as measured slopes disagree, HSE06's diffusivity at 300 °C was about 85 times two measured ones, which traps may lower. Models of films' anneals and transistors' drift that were built on like calculations have missed their tests against measurements.", "cell": {"atoms": "In24 Ga24 Zn24 O96", "side_Å": 12.75, "film's_density_g/cm³": 5.84}, "site": "cell 6, site 161, an O that was chosen at random, apart from its cell's others", "charges": [{"charge": "+1", "start": {"hydrogen_is": "a hydroxyl", "hydrogen": [{"nearest_O_Å": 0.991, "next_O_Å": 1.83, "between_those_O_Å": 2.79, "nearest_O's_metals": "In at 2.15 Å (6 O), In at 2.25 Å (6 O), In at 2.51 Å (6 O)", "Bader_charge_e": 0.61}]}, "search": "18 relaxations at neighbouring places, 37 NEBs and 51 saddles", "hops": [{"hop": "the proton moves to another O", "saddles_on_the_way": 2, "at_the_highest": "H turns on its O", "H_moves_Å": [3.87], "film's_change": {"furthest_move": "O by 0.95 Å", "move_over_0.5_Å": "2 O", "bonds_broken": "1 Zn–O", "bonds_made": "1 Zn–O"}, "saddle": {"its_unstable_mode_moves_most": "H", "hydrogen": [{"nearest_O_Å": 0.969, "next_O_Å": 2.06, "between_those_O_Å": 2.83, "nearest_O's_metals": "In at 2.14 Å (6 O), In at 2.18 Å (6 O)", "Bader_charge_e": 0.55}], "atoms_within_3.5_Å_of_the_moving_H_xyz": "H 0.00 0.00 0.00; O -0.81 -0.43 -0.31; O 0.45 1.57 1.25; O 1.77 -1.19 0.83; In -0.22 -2.12 0.93; In 0.55 2.13 -0.81; In -0.69 -0.61 -2.44; Zn 2.02 0.43 1.79; Ga -1.05 1.23 2.32; O -1.22 -0.60 2.55; O 2.33 1.11 -1.31; O 1.24 -1.55 -2.28; O -0.03 1.43 -2.70; O -1.29 3.09 -0.71", "imaginary_wavenumber_cm⁻¹": 284}, "end": {"hydrogen_is": "a hydroxyl", "hydrogen": [{"nearest_O_Å": 1.007, "next_O_Å": 1.62, "between_those_O_Å": 2.6, "nearest_O's_metals": "Zn at 1.99 Å (4 O), In at 2.14 Å (5 O), In at 2.44 Å (6 O)", "Bader_charge_e": 0.62}]}, "end_over_the_start_eV": {"r²SCAN": 0.1, "HSE06": 0.14, "DD-PBE0": 0.15, "HISS": 0.23, "HSE06, relaxed": 0.14}, "barrier_eV": {"r²SCAN": 0.68, "HSE06": 0.69, "DD-PBE0": 0.69, "HISS": 0.74, "HSE06, relaxed": 0.69}, "barrier's_range_across_methods": {"eV": 0.06, "percent_of_their_mean": 8}, "zero-point_change_eV": -0.02, "other_saddles_that_slow_it": [{"over_r²SCAN's_highest_eV": {"r²SCAN": -0.02, "HSE06": 0.02, "DD-PBE0": 0.03, "HISS": 0.06}, "imaginary_wavenumber_cm⁻¹": 1063, "zero-point_change_eV": -0.13, "prefactor_THz": {"100 °C": 200.0, "250 °C": 53.0, "400 °C": 28.0}}], "rates": {"100 °C": {"prefactor_THz": 4.7, "log10_of_the_rate_per_second": {"r²SCAN": 3.5, "HSE06": 3.4, "DD-PBE0": 3.3, "HISS": 2.7, "HSE06, relaxed": 3.4}, "range_in_decades": 0.8, "H's_rate_over_D's": 1.2}, "250 °C": {"prefactor_THz": 4.8, "log10_of_the_rate_per_second": {"r²SCAN": 6.1, "HSE06": 6.0, "DD-PBE0": 6.0, "HISS": 5.5, "HSE06, relaxed": 6.0}, "range_in_decades": 0.6, "H's_rate_over_D's": 1.3}, "400 °C": {"prefactor_THz": 4.9, "log10_of_the_rate_per_second": {"r²SCAN": 7.5, "HSE06": 7.5, "DD-PBE0": 7.4, "HISS": 7.0, "HSE06, relaxed": 7.4}, "range_in_decades": 0.5, "H's_rate_over_D's": 1.3}}, "notes": ["Its rates, and H's over D's (in r²SCAN), count the other saddle given too, while the barrier and the prefactor beside them are those of r²SCAN's highest alone. A height over it is from single points at both saddles, as the search left them, with spin tested only at a narrow gap. Relaxed HSE06 takes HSE06's."]}, {"hop": "the proton moves to another O", "saddles_on_the_way": 2, "at_the_highest": "H turns on its O", "H_moves_Å": [3.55], "film's_change": {"furthest_move": "O by 0.83 Å", "move_over_0.5_Å": "3 O", "bonds_broken": "1 Zn–O"}, "saddle": {"its_unstable_mode_moves_most": "H", "hydrogen": [{"nearest_O_Å": 0.971, "next_O_Å": 2.39, "between_those_O_Å": 2.98, "nearest_O's_metals": "Ga at 1.94 Å (4 O), Ga at 1.95 Å (4 O)", "Bader_charge_e": 0.56}], "atoms_within_3.5_Å_of_the_moving_H_xyz": "H 0.00 0.00 0.00; O 0.05 0.68 0.69; Ga -0.12 2.17 -0.53; Ga 0.22 -0.54 2.21; O -2.15 -0.74 -0.74; Ga -1.18 -2.18 -0.05; O 0.58 -2.40 -0.48; O -1.16 -1.68 1.72; O 1.43 1.85 -1.46; O -1.74 1.88 -1.30; Zn 1.38 -1.53 -2.09; Zn -1.70 0.08 -2.48; O 1.81 -1.46 2.13; O 0.37 -0.25 -3.16; Zn -2.95 1.23 0.13; O 2.94 -1.32 -1.05", "imaginary_wavenumber_cm⁻¹": 298}, "end": {"hydrogen_is": "a hydroxyl", "hydrogen": [{"nearest_O_Å": 1.003, "next_O_Å": 1.71, "between_those_O_Å": 2.7, "nearest_O's_metals": "Ga at 1.90 Å (4 O), Ga at 1.94 Å (4 O)", "Bader_charge_e": 0.62}]}, "end_over_the_start_eV": {"r²SCAN": 0.53, "HSE06": 0.56, "DD-PBE0": 0.57, "HISS": 0.63, "HSE06, relaxed": 0.57}, "barrier_eV": {"r²SCAN": 0.87, "HSE06": 0.92, "DD-PBE0": 0.92, "HISS": 0.98, "HSE06, relaxed": 0.92}, "barrier's_range_across_methods": {"eV": 0.11, "percent_of_their_mean": 12}, "zero-point_change_eV": -0.03, "rates": {"100 °C": {"prefactor_THz": 22.0, "log10_of_the_rate_per_second": {"r²SCAN": 1.6, "HSE06": 1.0, "DD-PBE0": 0.9, "HISS": 0.1, "HSE06, relaxed": 1.0}, "range_in_decades": 1.5, "H's_rate_over_D's": 1.3}, "250 °C": {"prefactor_THz": 22.0, "log10_of_the_rate_per_second": {"r²SCAN": 5.0, "HSE06": 4.5, "DD-PBE0": 4.5, "HISS": 3.9, "HSE06, relaxed": 4.5}, "range_in_decades": 1.1, "H's_rate_over_D's": 1.2}, "400 °C": {"prefactor_THz": 23.0, "log10_of_the_rate_per_second": {"r²SCAN": 6.9, "HSE06": 6.5, "DD-PBE0": 6.5, "HISS": 6.0, "HSE06, relaxed": 6.5}, "range_in_decades": 0.8, "H's_rate_over_D's": 1.2}}}, {"hop": "the proton moves to another O", "saddles_on_the_way": 2, "H_moves_Å": [3.7], "film's_change": {"furthest_move": "O by 0.92 Å", "move_over_0.5_Å": "1 O", "bonds_made": "1 Zn–O"}, "saddle": {"its_unstable_mode_moves_most": "H", "hydrogen": [{"nearest_O_Å": 1.178, "next_O_Å": 1.3, "between_those_O_Å": 2.42, "nearest_O's_metals": "Ga at 1.87 Å (4 O), Ga at 1.90 Å (4 O), In at 2.43 Å (6 O)", "Bader_charge_e": 0.61}], "atoms_within_3.5_Å_of_the_moving_H_xyz": "H 0.00 0.00 0.00; O 0.59 -0.46 -0.91; O -0.96 0.63 0.61; In -1.60 0.49 -1.38; O 1.18 -0.12 2.09; Ga 2.12 0.61 -1.04; In -0.88 -0.92 2.12; Ga -0.03 -1.98 -1.85; O 1.68 2.17 -0.19; O -1.82 -1.63 -1.36; O -0.69 -2.62 0.88; In -0.24 2.80 0.49; O -0.75 2.47 -1.59", "imaginary_wavenumber_cm⁻¹": 896}, "end": {"hydrogen_is": "a hydroxyl", "hydrogen": [{"nearest_O_Å": 0.978, "next_O_Å": 2.17, "between_those_O_Å": 3.01, "nearest_O's_metals": "Ga at 1.93 Å (4 O), Ga at 1.97 Å (4 O), In at 2.44 Å (6 O)", "Bader_charge_e": 0.61}]}, "end_over_the_start_eV": {"r²SCAN": 0.54, "HSE06": 0.61, "DD-PBE0": 0.62, "HISS": 0.71, "HSE06, relaxed": 0.6}, "barrier_eV": {"r²SCAN": 0.96, "HSE06": 0.97, "DD-PBE0": 0.98, "HISS": 1.04, "HSE06, relaxed": 0.98}, "barrier's_range_across_methods": {"eV": 0.08, "percent_of_their_mean": 8}, "zero-point_change_eV": -0.11, "rates": {"100 °C": {"prefactor_THz": 160.0, "log10_of_the_rate_per_second": {"r²SCAN": 1.2, "HSE06": 1.1, "DD-PBE0": 0.9, "HISS": 0.1, "HSE06, relaxed": 1.0}, "range_in_decades": 1.1, "H's_rate_over_D's": 4.2}, "250 °C": {"prefactor_THz": 50.0, "log10_of_the_rate_per_second": {"r²SCAN": 4.5, "HSE06": 4.3, "DD-PBE0": 4.2, "HISS": 3.7, "HSE06, relaxed": 4.3}, "range_in_decades": 0.8, "H's_rate_over_D's": 2.7}, "400 °C": {"prefactor_THz": 28.0, "log10_of_the_rate_per_second": {"r²SCAN": 6.3, "HSE06": 6.2, "DD-PBE0": 6.1, "HISS": 5.7, "HSE06, relaxed": 6.2}, "range_in_decades": 0.6, "H's_rate_over_D's": 2.2}}}]}, {"charge": "−1", "start": {"hydrogen_is": "H on metal", "hydrogen": [{"nearest_O_Å": 2.39, "its_metals": "Ga at 1.60 Å (4 O)", "Bader_charge_e": -0.44}]}, "search": "22 relaxations at neighbouring places, 14 NEBs and 21 saddles", "ionising": "It can give electrons to the conduction band, as it becomes a hydroxyl. In r²SCAN the lowest such way found has its top 0.73 eV over the start. That is only an upper bound, and has no rate, since the band lies well over its true edge at this k-point.", "hops": [{"hop": "H moves among the metals", "saddles_on_the_way": 1, "H_moves_Å": [2.22], "film's_change": {"furthest_move": "O by 0.96 Å", "move_over_0.5_Å": "2 O and 1 Zn", "bonds_broken": "2 Zn–O", "bonds_made": "1 Zn–O"}, "saddle": {"its_unstable_mode_moves_most": "H", "hydrogen": [{"nearest_O_Å": 2.466, "its_metals": "Zn at 1.81 Å (4 O), Ga at 2.18 Å (4 O)", "Bader_charge_e": -0.5}], "atoms_within_3.5_Å_of_the_moving_H_xyz": "H 0.00 0.00 0.00; Zn 0.46 -0.90 -1.50; Ga -0.47 0.07 2.13; O -1.32 1.58 1.36; O -0.10 -2.46 -0.26; Ga -1.77 -1.82 0.16; Ga -0.79 2.43 -0.18; O 0.77 2.23 -1.17; O 2.30 -1.01 -0.83; O 1.14 -1.01 2.29; O -2.78 -0.46 -0.58; O -1.79 -1.27 1.89; O -0.28 0.21 -2.94; In 2.66 1.15 -0.68; Ga 1.80 -2.36 0.66; Zn -2.35 0.52 -2.24; O 2.72 1.62 1.34; O -2.37 2.24 -1.12", "imaginary_wavenumber_cm⁻¹": 114}, "end": {"hydrogen_is": "H on metal", "hydrogen": [{"nearest_O_Å": 2.436, "its_metals": "Zn at 1.69 Å (3 O), Ga at 1.74 Å (4 O)", "Bader_charge_e": -0.47}]}, "end_over_the_start_eV": {"r²SCAN": -0.15, "HSE06": -0.11, "DD-PBE0": -0.12, "HISS": -0.16, "HSE06, relaxed": -0.11}, "barrier_eV": {"r²SCAN": 0.25, "HSE06": 0.28, "DD-PBE0": 0.29, "HISS": 0.38, "HSE06, relaxed": 0.28}, "barrier's_range_across_methods": {"eV": 0.13, "percent_of_their_mean": 44}, "zero-point_change_eV": -0.07, "rates": {"100 °C": {"prefactor_THz": 34.0, "log10_of_the_rate_per_second": {"r²SCAN": 10.1, "HSE06": 9.8, "DD-PBE0": 9.6, "HISS": 8.4, "HSE06, relaxed": 9.8}, "range_in_decades": 1.8, "H's_rate_over_D's": 1.5}, "250 °C": {"prefactor_THz": 22.0, "log10_of_the_rate_per_second": {"r²SCAN": 10.9, "HSE06": 10.6, "DD-PBE0": 10.5, "HISS": 9.7, "HSE06, relaxed": 10.7}, "range_in_decades": 1.2, "H's_rate_over_D's": 1.3}, "400 °C": {"prefactor_THz": 18.0, "log10_of_the_rate_per_second": {"r²SCAN": 11.4, "HSE06": 11.2, "DD-PBE0": 11.1, "HISS": 10.4, "HSE06, relaxed": 11.2}, "range_in_decades": 1.0, "H's_rate_over_D's": 1.2}}}, {"hop": "H moves among the metals", "saddles_on_the_way": 1, "H_moves_Å": [2.63], "film's_change": {"furthest_move": "O by 0.55 Å", "move_over_0.5_Å": "1 O"}, "saddle": {"its_unstable_mode_moves_most": "H", "hydrogen": [{"nearest_O_Å": 2.264, "its_metals": "Ga at 1.75 Å (4 O)", "Bader_charge_e": -0.46}], "atoms_within_3.5_Å_of_the_moving_H_xyz": "H 0.00 0.00 0.00; Ga -1.20 0.50 -1.17; Ga -1.08 -1.69 1.00; O -2.20 -0.51 0.06; O 2.36 -0.18 0.07; O 0.23 0.34 -2.47; O -0.89 2.42 -1.16; In 2.15 -0.60 -1.93; Ga -0.15 2.91 0.60; O 0.54 -2.77 1.02; O 0.33 2.23 2.34; O -1.26 -1.18 2.76; O 1.59 3.01 -0.21; In 0.96 2.41 -2.31; O 1.62 -0.53 3.04", "imaginary_wavenumber_cm⁻¹": 324}, "end": {"hydrogen_is": "H on metal", "hydrogen": [{"nearest_O_Å": 2.414, "its_metals": "Ga at 1.68 Å (5 O), Ga at 1.88 Å (4 O)", "Bader_charge_e": -0.48}]}, "end_over_the_start_eV": {"r²SCAN": 0.03, "HSE06": 0.0, "DD-PBE0": 0.0, "HISS": -0.02, "HSE06, relaxed": 0.0}, "barrier_eV": {"r²SCAN": 0.71, "HSE06": 0.69, "DD-PBE0": 0.69, "HISS": 0.7, "HSE06, relaxed": 0.68}, "barrier's_range_across_methods": {"eV": 0.03, "percent_of_their_mean": 4}, "zero-point_change_eV": -0.03, "rates": {"100 °C": {"prefactor_THz": 13.0, "log10_of_the_rate_per_second": {"r²SCAN": 3.5, "HSE06": 3.8, "DD-PBE0": 3.8, "HISS": 3.7, "HSE06, relaxed": 3.9}, "range_in_decades": 0.4, "H's_rate_over_D's": 1.6}, "250 °C": {"prefactor_THz": 10.0, "log10_of_the_rate_per_second": {"r²SCAN": 6.2, "HSE06": 6.4, "DD-PBE0": 6.4, "HISS": 6.3, "HSE06, relaxed": 6.4}, "range_in_decades": 0.3, "H's_rate_over_D's": 1.4}, "400 °C": {"prefactor_THz": 9.0, "log10_of_the_rate_per_second": {"r²SCAN": 7.6, "HSE06": 7.8, "DD-PBE0": 7.8, "HISS": 7.7, "HSE06, relaxed": 7.8}, "range_in_decades": 0.2, "H's_rate_over_D's": 1.4}}}]}], "note_on_the_runs": "A run of rough relaxations has up to four, with the time of all and the steps of the longest.", "run_times": ["rough r²SCAN relaxations of a search, in our DFT code, 11 runs (169 atoms): 99 to 561 s each on 8 vCPUs (AMD EPYC).", "rough r²SCAN bands, with their saddles and descents, in our DFT code, 51 runs (169 atoms): 267 to 2,176 s each on 8 vCPUs (AMD EPYC, Intel Xeon).", "r²SCAN saddle search and single point, in our DFT code, 6 runs (169 atoms): 256 to 492 s each on 8 vCPUs (AMD EPYC, Intel Xeon).", "single points in HSE06, DD-PBE0, HISS, with the search for lower states, in our DFT code, 9 runs (169 atoms): 37 to 62 s each on one H200.", "HSE06 saddle search and single point, in our DFT code, 5 runs (169 atoms): 25 to 34 s each on one H200.", "r²SCAN relaxation and single point, in our DFT code, 5 runs (169 atoms): 174 to 236 s each on 8 vCPUs (AMD EPYC).", "HSE06 relaxation and single point, in our DFT code, 5 runs (169 atoms): 20 to 24 s each on one H200.", "the whole cell's rough r²SCAN force constants, by finite differences, in our DFT code, 7 runs (169 atoms): 162 to 202 s each on one H200.", "single points in HSE06, DD-PBE0, HISS, with the search for lower states, in our DFT code (169 atoms): 43 s on one H100.", "the whole cell's rough r²SCAN force constants, by finite differences, in our DFT code (169 atoms): 173 s on one H100.", "single points in r²SCAN, HSE06, DD-PBE0, HISS, with the search for lower states, in our DFT code, 2 runs (169 atoms): 40 to 41 s each on one H100."]}